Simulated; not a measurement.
{"formula": "Ba2MgB2S6", "space_group": "C2/m", "property": "orbital make-up of the electronic states", "method": {"name": "r²SCAN, with Löwdin's projections of the states", "program": "our DFT code", "known_error": "In our tests on 61 crystals, our DFT code and VASP agreed within 0.05 eV on a centre and 1 point on a share nine times in ten, but another choice of orbitals often changes a share by 10 to 60% of itself, and typically moves a centre by 0.1 eV, or by 0.3 for an early metal's d and 0.7 for a metal's p."}, "notes": ["Our DFT code projects the states on free atoms' orbitals, made orthogonal by Löwdin's method, and our own script averages over energy, so counts and shares are approximate.", "A shell's centre is the mean energy of the middle 80% of its filled states, over all its element's atoms, and its marks are the means around their 10% and 90% points. Its count includes its share of the bonds, so a formally empty shell has one too.", "Energies are from the valence-band top, and states are counted down to −17 eV. A shell may have gaps between its marks, so its centre is a mean and needn't be a level. Weight in a distant band can pull a mark far out, and the centre too.", "The shares of the highest filled and the lowest empty state are means over any states that are degenerate with them. Those within 0.3 eV can differ, since a flatter band nearby can outweigh that state.", "The rest of the states lies in shells that aren't named, such as most elements' outer s, or in no orbital, as between the atoms. Most metals' empty p shells aren't projected on, so their neighbours' counts and shares take in part of that weight.", "The empty d shell of Ba is projected on for the shares, and not for the counts.", "The d shell of Ba is wide enough to take in part of the neighbours' states, so its weight in the filled states can be too high.", "These states are calculated without spin–orbit coupling, which would split Ba 5p.", "The remaining notes are on the crystal's structure and ground state.", "The gap in r²SCAN is typically 20 to 30% too narrow, by our tests."], "values": {"filled_shells": {"Ba 5p": {"electrons_per_atom": 6.0, "centre_eV": -12.13, "lower_mark_eV": -12.9, "upper_mark_eV": -11.6}, "B 2p": {"electrons_per_atom": 2.3, "centre_eV": null, "lower_mark_eV": null, "upper_mark_eV": -2.7}, "S 3p": {"electrons_per_atom": 4.9, "centre_eV": -2.29, "lower_mark_eV": -5.4, "upper_mark_eV": -0.7}}, "shares_within_0.3_eV_of_the_valence_band_top_percent": {"S 3p": 95, "Ba 5d": 3, "the rest": 2}, "shares_within_0.3_eV_of_the_conduction_band_bottom_percent": {"B 2p": 43, "Ba 5d": 16, "S 3p": 16, "the rest": 25}, "shares_of_the_highest_filled_state_percent": {"S 3p": 97, "Ba 5d": 1, "the rest": 1}, "shares_of_the_lowest_empty_state_percent": {"B 2p": 40, "Ba 5d": 18, "S 3p": 14, "the rest": 27}}, "structure": {"cell": {"a": 11.452, "b": 6.45, "c": 7.671, "beta": 118.28}, "sites": [["Ba", "4i", 0.2078, 0, 0.7048], ["Mg", "2a", 0, 0, 0], ["B", "4i", 0.4462, 0, 0.2342], ["S", "4i", 0.272, 0, 0.1652], ["S", "8j", 0.0383, 0.2572, 0.2775]], "relaxed_in": "r²SCAN", "starting_structure": "a calculated one from the Alexandria database"}, "ground_state": {"method": "r²SCAN", "program": "our DFT code", "energy_above_hull_meV_per_atom": 38, "magnetic_order": "none"}, "notes_on_the_results": {"notes": ["Part of B 2p lies far down, among the s bands, which pull its lower mark down to −12.8 eV, and can pull its centre too, which comes out at −6.55 eV, so neither is given as a value.", "The highest energy at which Ba 5p holds most of the states is −11.44 eV, and the next band begins 4.35 eV above that."]}, "run_times": {"this_property": ["Our DFT code, r²SCAN single point with density of states, 2 runs (11 atoms, 100 k-points, 968-point k-mesh for the density of states): 19 to 25 s each on 16 vCPUs (AMD EPYC).", "Of these, the runs added for the analysis of the shells (methods run: r²SCAN) used 5.1 vCPU-minutes.", "Of these, the runs added for the analysis of the band edges (methods run: r²SCAN) used 6.7 vCPU-minutes.", "A calculation may also rest on runs that weren't added for it."]}}